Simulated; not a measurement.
{"series": "Capture at the levels of Ag_i in β-Si₃N₄", "what_changes": "the charge", "about": "These values are gathered from the members' own records, and the series may have further members that aren't given here. A pair of members is compared in the methods that have both. The methods disagree on it if two put it in opposite orders, each by more than any stated margin, and it's otherwise too close to tell if one is within that margin. Signs are counted likewise. A percentage is null where the mean size is within the margin. Agreement between methods doesn't show that they're right.", "quantities": [{"quantity": "the level above the valence band, in eV", "methods_and_checks": ["DFT, in supercells of 120 to 224 sites, with the screened hybrid HSE06, r²SCAN with 1/ε∞ of exact exchange (DD-r²SCAN), the middle-range hybrid HISS and plain r²SCAN. Each has its own band edges and its own curves, along the line between the two charges' minima. A small v is a vacancy. HSE06's levels passed their lab check, missing 55 measured ones, mostly in Si, Ge and GaN, by 0.13 eV on average (10% of the gap), while HISS's and r²SCAN's failed it. HSE06's differences within a host missed by 0.14 eV, nearly their own mean size, its only three in oxides were about 0.4 eV too shallow, and no gate oxide or silicon nitride was checked."], "members": [{"member": "(+1/0)", "HSE06": 4.49, "DD-r²SCAN": 5.19, "HISS": 5.22, "r²SCAN": 3.79}, {"member": "(0/-1)", "HSE06": 4.67, "DD-r²SCAN": 5.39, "HISS": 5.44, "r²SCAN": 3.97}, {"member": "(-1/-2)", "note": "-2 is never the stable charge.", "HSE06": 5.35, "DD-r²SCAN": 6.01, "HISS": 6.09, "r²SCAN": 4.75}, {"member": "(-2/-3)", "note": "-2 is never the stable charge.", "HSE06": 5.23, "DD-r²SCAN": 5.93, "HISS": 5.89, "r²SCAN": 4.62}], "agreement": {"margin": 0.03, "all methods": {"on_each_member's_sign": {"agree": 4, "disagree": 0}, "on_each_pair's_order": {"agree": 6, "disagree": 0}}, "DD-r²SCAN against HSE06": {"on_each_member's_sign": {"agree": 4, "disagree": 0}, "on_each_pair's_order": {"agree": 6, "disagree": 0}, "mean_difference": 0.695, "mean_absolute_difference_as_percent_of_the_mean_size": 14.1, "mean_absolute_difference_in_changes_between_members_as_percent_of_their_mean_size": 5.7}, "HISS against HSE06": {"on_each_member's_sign": {"agree": 4, "disagree": 0}, "on_each_pair's_order": {"agree": 6, "disagree": 0}, "mean_difference": 0.725, "mean_absolute_difference_as_percent_of_the_mean_size": 14.7, "mean_absolute_difference_in_changes_between_members_as_percent_of_their_mean_size": 10.8}, "r²SCAN against HSE06": {"on_each_member's_sign": {"agree": 4, "disagree": 0}, "on_each_pair's_order": {"agree": 6, "disagree": 0}, "mean_difference": -0.652, "mean_absolute_difference_as_percent_of_the_mean_size": 13.2, "mean_absolute_difference_in_changes_between_members_as_percent_of_their_mean_size": 12.4}}}, {"quantity": "the mean of the two charges' relaxation energies, in eV", "methods_and_checks": ["DFT, in supercells of 120 to 224 sites, with the screened hybrid HSE06, r²SCAN with 1/ε∞ of exact exchange (DD-r²SCAN), the middle-range hybrid HISS and plain r²SCAN. Each has its own band edges and its own curves, along the line between the two charges' minima. A small v is a vacancy. These missed their lab check: 20 in HSE06, mostly in GaN, were too large by 0.17 eV on average (53% of their mean), as an offset and not a factor, though changes within a host were good to 28%."], "members": [{"member": "(+1/0)", "HSE06": 0.84, "DD-r²SCAN": 0.86, "HISS": 0.87, "r²SCAN": 0.82}, {"member": "(0/-1)", "HSE06": 0.93, "DD-r²SCAN": 0.99, "HISS": 1.02, "r²SCAN": 0.85}, {"member": "(-1/-2)", "note": "-2 is never the stable charge. HSE06's, DD-r²SCAN's, HISS's and r²SCAN's rest on an extended curve.", "r²SCAN": 1.86}, {"member": "(-2/-3)", "note": "-2 is never the stable charge.", "HSE06": 0.77, "DD-r²SCAN": 0.83, "HISS": 0.82, "r²SCAN": 0.79}]}, {"quantity": "the classical barrier to capturing an electron, in eV, where the level is in the gap and the curves give one under 2.5", "methods_and_checks": ["DFT, in supercells of 120 to 224 sites, with the screened hybrid HSE06, r²SCAN with 1/ε∞ of exact exchange (DD-r²SCAN), the middle-range hybrid HISS and plain r²SCAN. Each has its own band edges and its own curves, along the line between the two charges' minima. A small v is a vacancy. These missed their lab check: half of 16 in HSE06 were 0.12 to 2.3 eV where the measured activation energy is under 0.09, so a high one doesn't show that the real capture is slow."], "members": [{"member": "(+1/0)", "note": "HSE06's, DD-r²SCAN's and r²SCAN's rest on an extended curve.", "HSE06": 0.07, "r²SCAN": 0.06}, {"member": "(0/-1)", "HSE06": 0.04, "HISS": 0.06, "r²SCAN": 0.02}, {"member": "(-1/-2)", "note": "-2 is never the stable charge. DD-r²SCAN's rests on an extended curve."}, {"member": "(-2/-3)", "note": "-2 is never the stable charge.", "HSE06": 0.02, "DD-r²SCAN": 0.01, "HISS": 0.0, "r²SCAN": 0.06}]}]}